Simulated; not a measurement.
{"formula": "La2In2Ge", "space_group": "Cmcm", "property": "magnetic moments under pressure", "method": {"name": "r²SCAN, from cells of slightly less and more volume with the shape and atoms relaxed, at 0 K", "program": "dft", "known_error": "In our tests of r²SCAN on three strongly magnetic metals, the net moment's fall with pressure was within 12% of the measured one in two of them, but three times too small in YFe₂, and in 29 crystals whose d ln m/d ln V was 1 or more, another meta-GGA found no magnetic order in half, and typically differed by a factor of two in the rest."}, "caution": "Some of these results are doubtful; see the notes after them.", "values": {"log_moment_slope_with_log_volume": -1.33, "hydrostatic_bulk_modulus_GPa": 61.0}, "structure": {"cell": {"a": 4.263, "b": 28.353, "c": 4.756}, "sites": [["La", "4c", 0, 0.0773, 0.25], ["La", "4c", 0, 0.7057, 0.25], ["In", "4c", 0, 0.3771, 0.25], ["In", "4c", 0, 0.4753, 0.25], ["Ge", "4c", 0, 0.8176, 0.25]], "relaxed_in": "r²SCAN", "starting_structure": "a calculated one from the Open Quantum Materials Database"}, "ground_state": {"method": "r²SCAN", "program": "dft", "energy_above_hull_meV_per_atom": 35, "magnetic_order": "ferromagnetic"}, "notes_on_the_results": {"notes": ["With 2% less and more volume (steps of 0.02 in ln V), and the shape and atoms relaxed, in the same magnetic order, the pressure changes by +1.28 and −1.16 GPa, which is a bulk modulus of 61.0 GPa. Each 1% of volume changes a by 0.38%, b by 0.28% and c by 0.34%.", "The integral of the spin density's size, which is 0.10 μB per atom, changes by +2.05% when squeezed and by −3.28% when stretched, so d ln m/d ln V is −1.33. The net moment changes by +0.011 and −0.016 μB per formula unit.", "Its elastic constants didn't settle whether the structure is mechanically stable, and these results are for it with its symmetry kept.", "The remaining notes are on the crystal's structure and ground state.", "DFT often gives a metal weak moments that the real one lacks, so this one's may not be real."]}, "run_times": {"this_property": ["r²SCAN relaxation in a fixed cell, 6 runs (10 atoms, 432 k-points, spin-polarised): from 37 s (1 step) to 80 s (4 steps) on 16 vCPUs (Intel Xeon), summing to 6.9 min."]}}